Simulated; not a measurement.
{"material": "amorphous SiO₂/largely crystalline HfO₂ with an oxide layer of 50% Al and 50% Be, at 3.6×10¹⁴ cations/cm²", "family": "thinner and thicker dipole layers between amorphous silica and largely crystalline hafnia", "design": {"dopant": "Be", "codopant": "Al", "share": 50, "cations": 4}, "added_cations_1e14_per_cm2": {"Al": 1.81, "Be": 1.81}, "method": "Learned potentials made this structure. NEP89 quenched the two films, and PET-MAD relaxed them, and then, with every mass set to 25 u, melted the middle of the stack at 5000 K, held it at 3200 K for 4.5 ps, cooled it to 1400 K in 9 ps and then to 100 K, and relaxed it. r²SCAN at 500 eV (PAW, Γ point, dipole correction) then relaxed it for up to 12 steps, towards 0.12 eV/Å. Atoms tagged 0 stayed where the potentials put them, and those tagged 2 moved as one body. The undoped stacks' and crystalline oxides' values were calculated beforehand in the DFT code, with the same PAW files. A threshold shift is the vacuum step of a blank, which is the same stack with a layer of HfO₂, less this stack's. The blank's layer has as many cations as this one. What HSE06 adds to the blank is taken from a blank with eight. No cell was tested for whether bonds still join the silica to the hafnia.", "check_against_measurements": "At this dose the method failed its check. With La, Al and Y, mean shifts from the blank were 0.165 V off, where predicting no shift gives 0.166, though the three came out in the measured order. From the stack with no layer, which wasn't the check's zero, they were 0.05 V off. The measured values were interpolated or scaled from other doses, and the other elements and quantities are unchecked at this one. Measured with Al alone, in other stacks: +40 mV for each 10¹⁴/cm² (Suarez-Segovia et al., IEEE Electron Device Letters), and +0.12 V for 0.56 nm of its oxide (Zheng et al., IEEE Transactions on Electron Devices, 2022). No measured shift was compared for Be.", "limits": "There is no silicon channel, gate metal or fixed charge, and the layer was put at the interface by hand. The potentials have no explicit long-range electrostatics. PET-MAD's energies favour large dipoles more than r²SCAN's do, so it probably exaggerates differences between layers. The slab's free faces can set its gap. The melt's height is fixed by an assumed volume for each oxide, which the added thickness mostly repeats.", "note": "This is one small glass. Its step scatters from glass to glass by 0.6 to 1.2 V, depending on the layer, so only the mean of many is a prediction. A state's shares are as the DFT code divides it among the atoms, and another division would give other shares.", "zero_of_the_shifts": "The blank only adds HfO₂ to HfO₂, which should shift nothing, yet its vacuum step lies 0.21 ± 0.05 V from that of the stack with no layer, for an unknown cause. So the zero of these shifts is unsure by about that much, and those from the blank were mostly more negative than the measured ones.", "threshold_shift_of_all_cells_V": {"mean": 0.135, "standard_error": 0.071, "cells": 126, "mean_from_the_stack_with_no_layer": 0.341}, "r2SCAN": {"vacuum_step_hafnia_less_silica_eV": -0.771, "slab_gap_eV": 4.125, "highest_filled_state_shares": {"Si": 0.0, "O": 0.94, "Hf": 0.06, "Be": 0.0, "Al": 0.0}, "lowest_empty_state_shares": {"Si": 0.4, "O": 0.56, "Hf": 0.04, "Be": 0.0, "Al": 0.0}, "threshold_shift_V": -0.972, "largest_force_left_eV_per_angstrom": 2.054, "dopants": {"Al": {"effective_coordination_number": 4.19, "oxygen_bond_angstrom": 1.799, "share_of_its_oxygens_on_Si": 0.22, "share_of_its_oxygens_on_Hf": 0.78}, "Be": {"effective_coordination_number": 3.37, "oxygen_bond_angstrom": 1.609, "share_of_its_oxygens_on_Si": 0.71, "share_of_its_oxygens_on_Hf": 0.86}}, "Si_O_Si_bridges": 41, "oxygens_on_one_Si": 13, "O_O_bonds": 0}, "structure_from_the_learned_potentials": {"cell_angstrom": [10.5, 10.5, 28.0], "elements": "Si O O O O O O Si O Si O O Si O Si Si O O O O O O O Si O Si Si Si O Si O O Si O Si O O O Si Si O O O O O O Si Si O O O O O O Si Si O O O O O Si Si O O O O Si O Si O Si O Hf Hf O Hf Hf Hf O O Hf Hf O O Hf Hf O Hf O O O O O O O Hf O Hf Hf O O O Hf O O O O O O Hf O O Hf O O O Hf O O O Hf O O O Hf O Hf O O O O O O O Hf Hf O Hf Hf O O O O Be O Be O O Al O O Al", "tags": "000101010101000101100110101010011100000101101001111000110010110010111110122221212221221211212122211112212211221111111222222112211121212112212111111111111", "positions_angstrom": [[4.192, 7.309, 6.61], [10.113, 2.678, 7.286], [5.676, 0.878, 5.488], [4.545, 4.371, 12.263], [7.445, 2.252, 6.994], [3.756, 6.941, 12.258], [2.158, 2.069, 6.765], [6.228, 9.144, 11.554], [2.629, 6.923, 6.383], [2.142, 1.319, 13.981], [1.363, 6.406, 8.711], [2.443, 5.116, 10.831], [7.486, 5.762, 8.945], [6.693, 7.176, 8.832], [5.198, 10.013, 6.308], [8.422, 0.234, 10.192], [8.448, 8.192, 6.744], [7.668, 5.553, 10.584], [9.272, 6.351, 12.658], [10.499, 6.681, 6.343], [5.989, 3.708, 5.621], [3.555, 2.486, 10.875], [0.684, 7.05, 11.089], [3.377, 1.341, 7.561], [9.695, 0.058, 11.169], [1.363, 6.176, 7.083], [10.173, 10.265, 12.71], [5.959, 2.256, 6.371], [5.265, 9.47, 12.767], [1.162, 3.162, 7.447], [6.44, 9.789, 7.329], [9.432, 3.99, 16.844], [1.1, 5.778, 10.211], [8.932, 2.765, 12.135], [8.837, 1.728, 7.591], [5.156, 6.067, 6.251], [8.263, 9.516, 9.147], [6.666, 4.734, 7.991], [5.213, 7.354, 9.448], [10.139, 3.168, 11.221], [4.788, 8.552, 5.704], [5.309, 1.824, 12.79], [4.821, 5.958, 10.144], [4.737, 2.256, 7.471], [7.107, 0.074, 11.183], [1.644, 3.34, 9.002], [6.424, 5.077, 6.397], [6.096, 9.268, 15.264], [8.978, 0.249, 13.731], [2.766, 2.691, 13.298], [1.255, 1.952, 15.205], [8.926, 6.031, 8.261], [8.643, 1.626, 9.199], [3.774, 10.405, 6.977], [4.081, 2.822, 12.37], [7.733, 6.359, 12.085], [4.245, 7.67, 8.208], [7.83, 5.786, 5.896], [5.275, 8.703, 10.319], [1.404, 4.589, 6.76], [1.344, 6.588, 13.656], [0.203, 7.138, 12.656], [8.938, 6.659, 6.751], [8.978, 0.225, 6.979], [8.341, 1.744, 15.485], [2.813, 1.052, 9.058], [10.414, 4.597, 10.55], [2.236, 2.232, 10.031], [0.872, 2.166, 10.977], [3.887, 5.6, 11.414], [7.292, 7.926, 11.806], [8.029, 9.513, 7.537], [6.211, 0.255, 14.567], [9.586, 1.599, 22.085], [4.339, 9.432, 20.984], [0.84, 7.993, 22.508], [6.088, 1.597, 22.085], [0.877, 3.212, 16.639], [9.586, 6.848, 22.084], [6.664, 3.334, 14.65], [2.588, 8.315, 20.691], [7.836, 9.435, 20.987], [2.588, 6.845, 22.081], [2.208, 7.956, 15.704], [0.834, 5.552, 22.45], [0.838, 4.181, 20.982], [9.361, 5.404, 18.3], [7.832, 5.555, 22.457], [2.31, 0.908, 18.422], [4.348, 9.91, 18.827], [7.839, 2.747, 22.511], [8.021, 1.578, 18.244], [6.088, 3.067, 20.696], [2.56, 2.955, 17.756], [7.839, 7.996, 22.512], [4.337, 7.993, 22.51], [7.836, 4.185, 20.985], [1.61, 5.148, 16.459], [9.599, 0.323, 18.402], [7.32, 1.771, 13.661], [9.365, 9.951, 16.515], [2.588, 3.065, 20.69], [4.336, 2.744, 22.51], [6.203, 0.447, 18.368], [7.833, 0.306, 22.46], [9.576, 0.346, 20.5], [7.718, 4.282, 18.797], [6.332, 9.586, 16.883], [0.84, 2.743, 22.509], [2.583, 0.341, 20.499], [2.612, 5.116, 18.346], [7.948, 9.522, 18.809], [4.407, 5.703, 14.803], [6.039, 5.712, 18.319], [4.627, 8.547, 15.296], [3.392, 0.348, 14.111], [5.732, 2.034, 17.358], [0.838, 9.431, 20.983], [9.586, 8.32, 20.696], [6.083, 0.344, 20.5], [0.834, 0.302, 22.452], [4.338, 4.182, 20.983], [2.584, 5.591, 20.498], [0.87, 9.882, 18.91], [4.894, 7.171, 17.835], [6.088, 6.845, 22.084], [6.082, 5.594, 20.498], [3.574, 8.571, 17.19], [9.94, 7.016, 16.987], [2.748, 10.395, 16.911], [4.338, 0.302, 22.455], [7.797, 6.823, 18.297], [6.089, 8.318, 20.696], [4.44, 4.522, 18.877], [9.575, 5.595, 20.499], [8.193, 8.324, 17.002], [7.4, 3.03, 16.804], [9.587, 3.069, 20.696], [2.588, 1.596, 22.082], [3.34, 7.155, 14.165], [4.337, 5.551, 22.454], [2.221, 7.103, 18.017], [0.424, 1.727, 17.955], [0.712, 4.571, 18.873], [4.804, 0.296, 13.487], [10.426, 8.706, 12.956], [9.065, 0.4, 15.303], [7.354, 8.229, 15.173], [6.834, 5.715, 13.243], [6.047, 5.049, 14.67], [6.532, 4.974, 16.478], [1.011, 0.578, 13.054], [1.149, 6.879, 16.55]]}, "structure_after_r2SCAN": {"cell_angstrom": [10.5, 10.5, 28.0], "elements": "Si O O O O O O Si O Si O O Si O Si Si O O O O O O O Si O Si Si Si O Si O O Si O Si O O O Si Si O O O O O O Si Si O O O O O O Si Si O O O O O Si Si O O O O Si O Si O Si O Hf Hf O Hf Hf Hf O O Hf Hf O O Hf Hf O Hf O O O O O O O Hf O Hf Hf O O O Hf O O O O O O Hf O O Hf O O O Hf O O O Hf O O O Hf O Hf O O O O O O O Hf Hf O Hf Hf O O O O Be O Be O O Al O O Al", "tags": "000101010101000101100110101010011100000101101001111000110010110010111110122221212221221211212122211112212211221111111222222112211121212112212111111111111", "positions_angstrom": [[4.192, 7.309, 6.61], [10.113, 2.678, 7.286], [5.676, 0.878, 5.488], [4.545, 4.516, 12.318], [7.445, 2.252, 6.994], [3.703, 7.141, 12.124], [2.158, 2.069, 6.765], [6.426, 9.143, 11.415], [2.629, 6.923, 6.383], [2.351, 1.205, 13.786], [1.363, 6.406, 8.711], [2.472, 5.176, 10.849], [7.486, 5.762, 8.945], [6.693, 7.176, 8.832], [5.198, 10.013, 6.308], [8.495, 0.253, 10.15], [8.448, 8.192, 6.744], [7.742, 5.519, 10.539], [9.364, 6.343, 12.598], [10.499, 6.681, 6.343], [5.989, 3.708, 5.621], [3.669, 2.603, 10.8], [0.826, 7.15, 11.202], [3.377, 1.341, 7.561], [9.833, 0.114, 11.023], [1.363, 6.176, 7.083], [10.333, 10.343, 12.562], [5.959, 2.256, 6.371], [5.52, 9.36, 12.734], [1.162, 3.162, 7.447], [6.44, 9.789, 7.329], [9.943, 4.404, 16.47], [1.166, 5.909, 10.251], [9.009, 3.005, 12.02], [8.837, 1.728, 7.591], [5.156, 6.067, 6.251], [8.263, 9.516, 9.147], [6.666, 4.734, 7.991], [5.213, 7.354, 9.448], [10.262, 3.33, 11.156], [4.788, 8.552, 5.704], [5.506, 1.982, 12.604], [4.851, 5.981, 10.174], [4.737, 2.256, 7.471], [7.195, 0.101, 11.135], [1.644, 3.34, 9.002], [6.424, 5.077, 6.397], [6.661, 9.643, 15.109], [9.331, 0.646, 13.543], [2.969, 2.641, 13.259], [1.32, 1.867, 14.91], [8.926, 6.031, 8.261], [8.643, 1.626, 9.199], [3.774, 10.405, 6.977], [4.231, 2.931, 12.296], [7.875, 6.435, 11.938], [4.245, 7.67, 8.208], [7.83, 5.786, 5.896], [5.344, 8.741, 10.278], [1.404, 4.589, 6.76], [1.218, 6.818, 13.925], [0.221, 7.249, 12.739], [8.938, 6.659, 6.751], [8.978, 0.225, 6.979], [8.727, 2.238, 15.224], [2.813, 1.052, 9.058], [10.473, 4.744, 10.493], [2.316, 2.286, 10.027], [0.984, 2.302, 11.056], [3.887, 5.719, 11.454], [7.558, 8.003, 11.538], [8.029, 9.513, 7.537], [6.561, 0.499, 14.199], [10.125, 2.155, 21.724], [4.877, 9.988, 20.623], [1.378, 8.549, 22.148], [6.626, 2.153, 21.725], [1.305, 3.512, 16.176], [10.125, 7.404, 21.723], [6.835, 3.695, 14.482], [3.127, 8.871, 20.331], [8.375, 9.991, 20.627], [3.127, 7.401, 21.72], [2.691, 8.484, 15.244], [1.373, 6.108, 22.09], [1.376, 4.737, 20.622], [9.937, 5.891, 17.882], [8.371, 6.111, 22.097], [2.884, 1.392, 18.055], [4.818, 10.511, 18.433], [8.377, 3.303, 22.15], [8.525, 2.096, 17.943], [6.626, 3.623, 20.335], [3.063, 3.35, 17.224], [8.377, 8.552, 22.151], [4.876, 8.549, 22.149], [8.375, 4.741, 20.625], [2.081, 5.367, 15.936], [10.124, 0.825, 18.079], [7.573, 2.164, 13.546], [9.972, 10.473, 16.203], [3.126, 3.621, 20.33], [4.874, 3.3, 22.149], [6.727, 0.938, 18.043], [8.371, 0.862, 22.099], [10.114, 0.902, 20.14], [8.257, 4.824, 18.418], [7.128, 10.21, 16.53], [1.379, 3.299, 22.148], [3.122, 0.897, 20.138], [3.083, 5.474, 17.817], [8.531, 10.025, 18.501], [4.748, 6.388, 14.651], [6.527, 6.352, 18.022], [5.162, 9.08, 15.293], [3.667, 0.252, 13.733], [6.198, 2.525, 17.086], [1.377, 9.987, 20.622], [10.125, 8.876, 20.335], [6.621, 0.9, 20.139], [1.373, 0.858, 22.092], [4.876, 4.738, 20.622], [3.123, 6.147, 20.138], [1.423, 10.363, 18.541], [5.37, 7.833, 17.683], [6.626, 7.401, 21.724], [6.62, 6.15, 20.137], [3.868, 8.975, 16.96], [10.47, 7.399, 16.464], [3.175, 10.856, 16.52], [4.877, 0.858, 22.095], [8.378, 7.335, 17.941], [6.627, 8.874, 20.336], [4.948, 5.08, 18.491], [10.114, 6.151, 20.138], [8.87, 8.766, 16.637], [7.851, 3.548, 16.591], [10.126, 3.625, 20.335], [3.126, 2.152, 21.722], [4.03, 8.003, 13.872], [4.876, 6.107, 22.094], [2.636, 7.375, 17.359], [0.951, 2.26, 17.712], [1.234, 5.043, 18.507], [5.151, 0.506, 13.285], [10.281, 8.79, 12.94], [9.632, 0.951, 15.034], [7.783, 8.491, 14.968], [6.85, 5.958, 13.03], [6.222, 5.44, 14.55], [6.913, 5.472, 16.221], [1.34, 0.379, 12.773], [1.584, 7.098, 15.599]]}, "run_times": ["melt and quench of 2 cells with the learned potential PET-MAD, 64 runs (153 atoms): 2,022 to 5,559 s each on 4 vCPUs (AMD EPYC, Intel Xeon).", "r²SCAN relaxation, 128 runs (153 atoms): 87 to 717 s each on 16 vCPUs (AMD EPYC, Intel Xeon).", "HSE06 single point, 4 runs (153 atoms): 352 to 826 s each on 16 vCPUs (AMD EPYC, Intel Xeon)."]}